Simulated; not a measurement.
{"molecule": "LuCl2", "what": "The cross section and rate for the ionisation of lutetium dichloride by electrons, with its polarisability, in the gas", "formula": "Cl2Lu", "about": "Each species is calculated as one molecule in vacuum, in its lowest form found. Molecules are chosen to fill series, and some have never been made.", "series": ["The ions of MCl2, in the gas", "The ions of LuX2, in the gas", "The ions of LuClₙ, in the gas"], "method": {"structure": "The lowest form found of the neutral, a doublet, from starts that the learned potential OrbMol-v2 proposed. It was relaxed in ωB97X-D3(BJ), in PySCF.", "cross_section": "The binary-encounter-Bethe (BEB) model of Kim and Rudd (Phys. Rev. A 50, 3954), a formula with no fitted constant, on the binding and kinetic energies of Hartree–Fock orbitals from PySCF 2.15.1. Those are in def2-TZVP. The level with the largest share (99%) of the orbital that ωB97X-D3(BJ)'s ion lacks is moved to ωB97M-V's vertical ionisation energy, as is any that lies above that, and the others keep Hartree–Fock's energies, which are often too deep. The rates depend strongly on those levels, so they're rougher than the peak. It's the total over all the ions that a collision gives, but leaves out excitation followed by autoionisation. Orbitals of like energies are listed together. Atoms beyond Ne have that basis uncontracted, and SBKJC core potentials, after Huo and Kim (Chem. Phys. Lett. 319, 576). Ionisation from those cores is left out. Lu has def2's core potential.", "on_G₀W₀'s_levels": "The same sum, on ωB97X-D3(BJ)'s orbitals in that basis, with their binding energies from PySCF's G₀W₀ (density-fitted, by analytic continuation), and with no level moved. Each estimates a band of the photoelectron spectrum, without spin–orbit coupling, though beyond about 20 eV a real band often breaks up into satellites. Levels that DFT puts deeper than 40 eV only keep DFT's energies, and are marked so. A level's make-up is Löwdin's, in the free atoms' orbitals. Each spin has levels of its own, which only roughly stand for the ion's multiplets.", "dipole_and_polarisability": "ωB97M-V without its VV10 term, in PySCF, with all electrons in x2c-TZVPPall and diffuse functions. The polarisability is the electronic part alone, from the dipole in small static fields."}, "checks_against_measurements": ["On 1 measured peak cross section of a transition metal's compound, BEB on Hartree–Fock's levels is off by 0.30 Å² (2.0%), but that is too few to judge. BEB on G₀W₀'s levels is off by 9.7%.", "The rates, and the cross sections away from the peak, aren't checked.", "On 23 measured first photoelectron bands of transition metals' compounds (mostly closed shells), G₀W₀ is off by a mean of 0.25 eV (2.6%) and at most 0.7 eV, which passes the limit of 5% that was set beforehand. Their deeper levels aren't checked.", "On 16 measured polarisabilities (of hydrides, halides, three metallocenes and OsO4), ωB97M-V is off by a mean of 0.31 Å³ (3.6%), which passes the limit of 6% that was set beforehand, as do its trends. It had no case like this one, so this counts as unchecked."], "vertical_ionisation_energy_eV": {"ωB97M-V": 7.07, "PBE0-D3(BJ)": 7.16, "r²SCAN-D4": 7.15, "B2GP-PLYP-D3(BJ)": 7.12, "CCSD(T)": 7.02}, "Hartree–Fock_orbitals_[binding_eV,kinetic_eV,electrons]": [[7.2, 23.4, 1, "moved to the ionisation energy"], [12.4, 24.3, 4], [12.6, 23.1, 4], [13.0, 30.4, 2], [13.9, 28.5, 2], [25.5, 849.9, 14], [28.6, 22.9, 4], [40.4, 98.6, 6], [75.9, 103.8, 2], [182.4, 688.7, 10], [369.8, 289.8, 6], [555.1, 230.6, 2]], "BEB_cross_section_Å²": {"8 eV": 0.171, "10 eV": 0.537, "12 eV": 0.84, "15 eV": 2.31, "20 eV": 4.9, "30 eV": 7.87, "50 eV": 10.1, "70 eV": 10.5, "100 eV": 10.1, "200 eV": 8.03, "500 eV": 4.94, "1000 eV": 3.16}, "its_peak": {"eV": 69, "Å²": 10.5}, "BEB_rate_coefficient_for_Maxwellian_electrons_m³_per_s": {"kT = 2 eV": {"value": 6.5e-16, "with_the_methods'_highest_and_lowest_ionisation_energies": [6.2e-16, 6.7e-16]}, "kT = 3 eV": {"value": 3.7e-15, "with_the_methods'_highest_and_lowest_ionisation_energies": [3.5e-15, 3.7e-15]}, "kT = 5 eV": {"value": 1.9e-14, "with_the_methods'_highest_and_lowest_ionisation_energies": [1.9e-14, 1.9e-14]}, "kT = 10 eV": {"value": 8.4e-14, "with_the_methods'_highest_and_lowest_ionisation_energies": [8.3e-14, 8.4e-14]}}, "on_G₀W₀'s_levels": {"G₀W₀_levels_[binding_eV,kinetic_eV,electrons,make-up]": [[7.3, 30.0, 1, "62% Lu 6s, 26% Lu 5d"], [11.6, 29.3, 2, "97% Cl 3p"], [11.8, 25.0, 6, "92% Cl 3p"], [12.2, 32.8, 2, "88% Cl 3p"], [13.0, 33.1, 2, "84% Cl 3p"], [17.3, 849.8, 10, "100% Lu 4f"], [17.6, 853.0, 4, "100% Lu 4f"], [24.0, 19.5, 2, "93% Cl 3s"], [24.3, 17.1, 2, "85% Cl 3s"], [37.4, 101.0, 6, "98% Lu 5p"], [68.5, 107.6, 2, "99% Lu 5s", "DFT's"], [158.2, 696.6, 10, "100% Lu 4d", "DFT's"], [334.9, 287.2, 6, "100% Lu 4p", "DFT's"], [514.8, 231.0, 2, "100% Lu 4s", "DFT's"]], "BEB_cross_section_Å²": {"8 eV": 0.0953, "10 eV": 0.388, "12 eV": 0.725, "15 eV": 2.59, "20 eV": 5.29, "30 eV": 8.63, "50 eV": 11.1, "70 eV": 11.6, "100 eV": 11.2, "200 eV": 9.0, "500 eV": 5.65, "1000 eV": 3.67}, "its_peak": {"eV": 70, "Å²": 11.6}, "BEB_rate_coefficient_for_Maxwellian_electrons_m³_per_s": {"kT = 2 eV": 5.7e-16, "kT = 3 eV": 3.6e-15, "kT = 5 eV": 2e-14, "kT = 10 eV": 9.1e-14}, "agreement": "Its first level, at 7.33 eV, is 4% above ωB97M-V's vertical ionisation energy. Its peak is 10% above that on Hartree–Fock's levels, and its rate at kT = 3 eV is 1% below theirs."}, "in_ωB97M-V": {"dipole_moment_D": 2.52, "mean_polarisability_Å³": 14.2}, "atoms_in_ωB97X-D3(BJ)_Å": "Lu 0.000 0.000 0.000; Cl 2.271 0.495 0.530; Cl -1.652 1.319 -1.102", "run_times": ["ωB97X-D3(BJ) relaxations of a neutral species, with its vibrations, and its single points in four functionals and with spin–orbit coupling, and its ions at that structure, its Hartree–Fock orbitals and its dipole in small fields, in PySCF (3 atoms): 554 s on 4 vCPUs (AMD EPYC).", "ωB97X-D3(BJ) single points of a neutral and its cation, with the neutral's Hartree–Fock orbitals and G0W0 levels, in PySCF (3 atoms): 137 s on 4 vCPUs (AMD EPYC)."]}